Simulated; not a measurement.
{"formula": "NaCmTe2", "space_group": "R-3m", "property": "refractive index and optical absorption", "method": {"name": "r²SCAN+rVV10 by independent particles, moved to HSE06's gap, without excitons, local fields, phonons or spin–orbit coupling", "program": "dft", "known_error": "We have no test on magnets, and in our tests on 54 other crystals with direct gaps over 1.2 eV, it missed the refractive index measured below the gap by 3% on average."}, "notes": ["In a magnet one shift for all transitions is crude, and those within an ion's own shell, which colour many such crystals, are missing. If p, d or f levels of Cm and Te form a band edge, spin–orbit coupling mixes them, which can brighten a weak or forbidden transition, though not one that parity forbids, and can shrink the spread between polarisations. r²SCAN+rVV10 misplaces the f levels of Cm, so the transitions from or to them are unreliable.", "The onsets share the error of HSE06's gap. We have no test on such magnets, and in our tests on four magnetic dioxides of actinides HSE06 missed the measured gap by 0.3 eV on average.", "The remaining notes are on the crystal's structure and ground state.", "Nearly all the compounds of Cm from which the hull is built are copies of like elements' compounds, so a missing competing phase is likelier than usual.", "The gap in r²SCAN+rVV10 is typically 20 to 30% too narrow, by our tests.", "With spin–orbit coupling a gap in r²SCAN+rVV10 is usually too narrow, so it needn't be nearer the real one than the gap without.", "r²SCAN+rVV10 can choose the wrong magnetic order, or give one to a crystal that really has none."], "caution": "Some of these results are doubtful; see the notes after them.", "structure": {"cell": {"a": 4.471, "c": 22.275}, "sites": [["Na", "3a", 0, 0, 0], ["Cm", "3b", 0, 0, 0.5], ["Te", "6c", 0, 0, 0.2466]], "relaxed_in": "r²SCAN+rVV10", "starting_structure": "a guess, made by putting other elements into another crystal's structure, with its cell estimated from like compounds, by learned potentials and a fit to DFT's volumes"}, "values": {"refractive_index_at_long_wavelengths": 2.69, "electronic_permittivity": 7.25, "refractive_index_at_589_nm": 3.19, "refractive_index_at_589_nm_by_polarisation": {"across c": 3.34, "along c": 2.84}, "birefringence_at_long_wavelengths": 0.218, "birefringence_at_589_nm": 0.637, "abbe_number": null, "onset_of_direct_absorption_at_1_per_μm_eV": 2.07, "onset_above_band_gap_eV": 0.21, "onset_of_direct_absorption_at_10_per_μm_eV": 2.74, "direct_absorption_at_589_nm_per_μm": 1.4, "efficiency_of_an_ideal_solar_cell_0.5_μm_thick_by_direct_absorption_percent": 18.6}, "ground_state": {"method": "r²SCAN+rVV10", "program": "dft", "energy_above_hull_meV_per_atom": 0, "magnetic_order": "antiferromagnetic"}, "notes_on_the_results": {"notes": ["Every transition is moved up by 0.29 eV, which makes the least direct gap 2.01 eV, as in HSE06. The band gap in HSE06 is 1.85 eV, and without phonons nothing is absorbed between the two.", "The transition across r²SCAN+rVV10's least direct gap is weak: its Kane energy 2|p|²/m is 0.77 eV, as a mean over polarisations (1.2 across c and 0.00 along c). The first transition at that point whose mean Kane energy is 1 eV or more lies 0.81 eV higher.", "Some polarisation reaches 1 per μm at 2.02 eV, and at 2.57 eV all of them do, a spread of 0.55 eV. By axis, it is first reached at 2.04 eV across c and 2.55 eV along c.", "Up to 9 eV, the mean ε₂, smoothed by 0.1 eV, has peaks of 11 at 3.0 eV, 9.4 at 3.4 eV and 10 at 5.5 eV.", "Light of 589 nm lies above the direct gap, so the index there is the real part of a complex one, which we haven't tested and which can change fast with the wavelength. The mean index rises by 0.3799 from 656 to 486 nm, for an Abbe number of 5.8, which doesn't count, since the crystal absorbs at or near those wavelengths.", "Sunlight (AM1.5G) offers 18.2 mA/cm² above the band gap of 1.85 eV, of which a film 500 nm thick on a mirror, with no reflection at its front, absorbs 13.1 by direct transitions. With only the radiative loss of a perfect absorber with that gap, a film's efficiency would be 18.6%.", "The order of its spins splits polarisations that the given structure makes alike, so the spread of the onsets is unsure, and the birefringence may owe something to that order.", "Spin–orbit coupling, which is left out, narrows the band gap by an estimated 0.26 eV, and may move the onsets by as much. The absorption at 589 nm could then be much stronger."]}, "run_times": {"this_property": ["HSE06 single point with band energies (8 atoms, 36 k-points, bands at 5 k-points, spin-polarised): 1.8 min on 16 vCPUs (AMD EPYC).", "PBEsol+U single point (8 atoms, 12 k-points, spin-polarised): 4 s on 4 vCPUs (AMD EPYC).", "HSE06 single point (8 atoms, 36 k-points, spin-polarised): 97 s on 16 vCPUs (AMD EPYC).", "r²SCAN+rVV10 single point with independent-particle optics, 2 runs (8 atoms, 196 k-points, spin-polarised): 19 s (1 k-point for the optics, 41 empty bands) and 6.3 min (69 empty bands, k·p interpolation between the k-points) on 16 vCPUs (AMD EPYC).", "Together these used 2.7 vCPU-hours."]}}